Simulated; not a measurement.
{"formula": "SrSiO3", "space_group": "P-1", "property": "point defect", "of": {"defect": "O vacancy", "site": ["O", "2i", 0.4254, 0.3718, 0.4004]}, "method": {"name": "DD-RSH-CAM supercell at one k-point, with the atoms held where r²SCAN left them after a search in PBEsol, and corrected for its size", "program": "VASP 6.6.1, with our DFT code for the band gap and the permittivities, and pydefect 0.10.1 for the correction", "known_error": "Seven anion vacancies' levels were 0.2 eV from measured ones on average."}, "notes": ["In our tests on nine oxides of Zn, Cd or main-group metals, DD-RSH-CAM's gap was always wider than the measured one, by 0.7 eV on average. So this gap may be too wide, and levels may lie nearer one edge or both than is given.", "The remaining notes are on the crystal's structure and ground state.", "A real form can lie above another if it is made at high pressure or temperature. DFT can also misrank two forms, as r²SCAN puts rutile above anatase, and hcp Co above bcc.", "The gap in r²SCAN is typically 20 to 30% too narrow, by our tests."], "caution": "Some of these results are doubtful; see the notes after them.", "values": {"host_band_gap_eV": 8.56, "stable_charges": [2, 0], "further_charges_may_be_stable": true, "transition_levels": [{"charges": "+2/0", "above_valence_band_eV": 4.78, "below_conduction_band_eV": 3.78}]}, "structure": {"cell": {"a": 6.944, "b": 6.957, "c": 9.705, "alpha": 69.54, "beta": 83.24, "gamma": 75.49}, "sites": [["Sr", "2i", 0.0789, 0.4124, 0.3373], ["Sr", "2i", 0.2402, 0.251, 0.9976], ["Sr", "2i", 0.4127, 0.7704, 0.349], ["Si", "2i", 0.0445, 0.0179, 0.7044], ["Si", "2i", 0.2691, 0.7698, 0.9786], ["Si", "2i", 0.3849, 0.6636, 0.7071], ["O", "2i", 0.0318, 0.7413, 0.3943], ["O", "2i", 0.1335, 0.6034, 0.0554], ["O", "2i", 0.1363, 0.1009, 0.2611], ["O", "2i", 0.1373, 0.9937, 0.862], ["O", "2i", 0.2342, 0.8939, 0.622], ["O", "2i", 0.2731, 0.4756, 0.7377], ["O", "2i", 0.3822, 0.8371, 0.0824], ["O", "2i", 0.4254, 0.3718, 0.4004], ["O", "2i", 0.4403, 0.6866, 0.8612]], "relaxed_in": "r²SCAN", "starting_structure": "a calculated one from the Materials Project"}, "ground_state": {"method": "r²SCAN", "program": "our DFT code", "energy_above_hull_meV_per_atom": 16, "magnetic_order": "none"}, "notes_on_the_results": {"notes": ["Charges from +2 to 0 were calculated, in a supercell of 90 atoms whose images lie 11.0 Å apart. There, at one mean-value k-point, away from Γ, VASP relaxed eight defect structures with PBEsol, and then, with r²SCAN, the best at each charge that the defect held. A relaxation stops, often at its first step in the second functional, once it is predicted to gain under 4 meV more in the first or 8 meV in the second, and that gain is counted. One that runs out of steps may have up to 50 meV left. The size correction (after Kumagai and Oba) uses a static permittivity of 7.7 to 8.3 by axis. Of three sites it is on the one that is lowest at a charge of +2, by 1.08 and 1.25 eV in PBEsol. Its other charges were started only there, and on another site its levels may differ. Of the nine sites that O has, only three were calculated.", "VASP then ran DD-RSH-CAM on three of the defect's structures and on the perfect cell, with the atoms held. Those are the states that were stable in r²SCAN or might become so, and the hybrid hasn't tested any other charge. The valence-band top is the perfect cell's highest level, moved by r²SCAN's step from its k-point to the true top, and the gap of 8.6 eV is DD-RSH-CAM's by our DFT code. DD-RSH-CAM's share of exact exchange falls from 100% at short range to 37% at long range, which is the inverse of the crystal's electronic permittivity, and is half way between at 0.3 Å.", "As the Fermi level rises through the gap, the defect's charge goes from +2 to 0. (+2/0) lies 4.78 eV above the valence-band top and 3.78 eV below the conduction-band bottom. It takes more than one electron at once (negative U), and there the charge +1 lies 0.46 eV higher. No negative state was found to be stable in the gap.", "Counting from the valence-band top, the study from r²SCAN's energies, in HSE06's gap of 6.2 eV, has (+2/0) at 2.98 eV. That puts (+2/0) 3.21 eV below HSE06's conduction-band bottom.", "At a charge of +2, one O atom nearby moves 2.2 Å, into the empty site (so that the vacancy is then on that atom's site), and then has 1 Si at 1.57 Å, while 2 other O atoms move 1.4 to 1.9 Å. At a charge of 0, its nearest Si (at first 1.61 Å away) moves about 0.15 Å inwards.", "At a charge of +2, DD-RSH-CAM leaves a force of 1.1 eV/Å, net of any in the perfect cell, on an atom, so that state might gain up to some tenths of an eV by relaxing.", "No run was made at a negative charge, since the search stops where PBEsol shows no level of the defect's own for more electrons, so such a state isn't ruled out.", "At a charge of +2 the vacancy has moved from the site that is named to a neighbouring one, which may be of another kind. Only the nearest neighbours are listed, so longer bonds may be left out.", "The remaining notes are on the crystal's structure and ground state.", "The crystal lies 16 meV per atom above another structure of this formula, a measured one (COD 2006166) in space group C2/c."]}, "run_times": {"this_property": ["Our DFT code, r²SCAN DFPT permittivity and Born charges with their ground state (30 atoms, 24 k-points, further k-points of its own for the field's response): 28 s on 16 vCPUs (AMD EPYC).", "Our DFT code, RPA@r²SCAN dielectric matrix at one q-point with its ground state (30 atoms, 2 k-points, 1,773 empty bands, 150 eV screening cutoff): 1.7 min on 16 vCPUs (AMD EPYC).", "Our DFT code, DD-RSH-CAM single point (30 atoms, 18 k-points): 2.1 min on 16 vCPUs (AMD EPYC).", "Our DFT code, DD-RSH-CAM's screened stand-in single point with band energies (30 atoms, 18 k-points, bands at 3 k-points): 4.1 min on 16 vCPUs (AMD EPYC).", "Our DFT code, r²SCAN single point (30 atoms, 24 k-points): 8 s on 16 vCPUs (AMD EPYC).", "Our DFT code, HSE06 single point with band energies (30 atoms, 18 k-points, bands at 3 k-points): 2.3 min on 16 vCPUs (AMD EPYC).", "Our DFT code, r²SCAN single point with band energies (30 atoms, 60 k-points, bands at 4 k-points): 12 s on 16 vCPUs (AMD EPYC).", "Our DFT code, r²SCAN DFPT Γ-point phonons, permittivity and Born charges with their ground state (30 atoms, 24 k-points, further k-points of its own for the field's response): 94 s on 16 vCPUs (AMD EPYC).", "pydefect, finite-size charge corrections, 10 runs: 2 to 3 s each on 4 vCPUs, summing to 24 s.", "Its runs, timed or not, include those on the perfect crystal, and the semilocal search for the defect's structures."]}}